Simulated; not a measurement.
{"material": "amorphous SiO₂/largely crystalline HfO₂ with an oxide layer of 50% Ge and 50% Zr", "family": "dipole layers between amorphous silica and largely crystalline hafnia", "design": {"dopant": "Ge", "codopant": "Zr", "share": 50}, "added_cations_1e14_per_cm2": {"Ge": 3.63, "Zr": 3.63}, "method": "Learned potentials made this structure. NEP89 quenched the two films, and PET-MAD relaxed them, and then, with every mass set to 25 u, melted the middle of the stack at 5000 K, held it at 3200 K for 4.5 ps, cooled it to 1400 K in 9 ps and then to 100 K, and relaxed it. r²SCAN at 500 eV (PAW, Γ point, dipole correction) then relaxed it for up to 12 steps, towards 0.12 eV/Å. Atoms tagged 0 stayed where the potentials put them, and those tagged 2 moved as one body. The undoped stacks' and crystalline oxides' values were calculated beforehand in the DFT code, with the same PAW files. A threshold shift is the vacuum step of a blank, which is the same stack with a layer of HfO₂, less this stack's.", "check_against_measurements": "This method missed its check: for six elements, differences between mean shifts were 0.32 V off, where 0.25 was allowed and predicting no change gives 0.44. That supports a large change's direction, and not its size. The other quantities are unchecked. No measured shift was compared for Ge. No measured shift was compared for Zr.", "limits": "There is no silicon channel, gate metal or fixed charge, and the layer was put at the interface by hand. The potentials have no explicit long-range electrostatics. PET-MAD's energies favour large dipoles more than r²SCAN's do, so it probably exaggerates differences between layers. The slab's free faces can set its gap. The melt's height is fixed by an assumed volume for each oxide, which the added thickness mostly repeats.", "note": "This is one small glass. Its step scatters from glass to glass by 0.6 to 1.2 V, depending on the layer, so only the mean of many is a prediction. A state's shares are as the DFT code divides it among the atoms, and another division would give other shares.", "zero_of_the_shifts": "The blank only adds HfO₂ to HfO₂, which should shift nothing, yet its vacuum step lies 0.26 ± 0.05 V from that of the stack with no layer, for an unknown cause. So the zero of these shifts is unsure by about that much, and those from the blank were mostly more negative than the measured ones. This layer's mean shift is negative from the blank and positive from the stack with no layer, so the calculation doesn't show which way it moves a threshold.", "threshold_shift_of_all_cells_V": {"mean": -0.046, "standard_error": 0.062, "cells": 127, "mean_from_the_stack_with_no_layer": 0.218}, "r2SCAN": {"vacuum_step_hafnia_less_silica_eV": -1.852, "slab_gap_eV": 4.023, "highest_filled_state_shares": {"O": 0.96, "Si": 0.0, "Hf": 0.04, "Ge": 0.0, "Zr": 0.0}, "lowest_empty_state_shares": {"O": 0.38, "Si": 0.0, "Hf": 0.24, "Ge": 0.02, "Zr": 0.35}, "threshold_shift_V": 0.308, "largest_force_left_eV_per_angstrom": 0.215, "dopants": {"Ge": {"effective_coordination_number": 4.2, "oxygen_bond_angstrom": 1.771, "share_of_its_oxygens_on_Si": 0.24, "share_of_its_oxygens_on_Hf": 0.71}, "Zr": {"effective_coordination_number": 4.64, "oxygen_bond_angstrom": 2.038, "share_of_its_oxygens_on_Si": 0.6, "share_of_its_oxygens_on_Hf": 0.45}}, "Si_O_Si_bridges": 37, "oxygens_on_one_Si": 23, "O_O_bonds": 0}, "structure_from_the_learned_potentials": {"cell_angstrom": [10.5, 10.5, 29.0], "elements": "O Si Si Si O O O Si O O O O O O O Si O O Si Si O O Si O O Si O O Si O Si O Si O Si O O O Si O O O O O Si Si O O O Si O O O O Si O O Si O O O O O Si O Si O Si Si Si O O O O O Hf O Hf O O Hf Hf Hf Hf Hf O O O Hf O O O O Hf O Hf O O O O O O O O O O O O O Hf O Hf Hf O Hf Hf O O O O Hf Hf O O O Hf O O Hf O Hf Hf Hf O O O Hf O O O O Hf O O O Ge O Zr O O O Zr O O O Zr Ge Zr O O O O O Ge O O Ge O", "tags": "111010100110101011000100100011101000011111101111011010101000010100111010111121111111212121222221221212221222122122211111211122211122221122122121111111111111111111111111", "positions_angstrom": [[0.366, 8.518, 10.392], [6.919, 9.301, 10.462], [3.665, 7.603, 10.323], [6.634, 8.382, 7.391], [0.115, 3.863, 15.715], [3.826, 2.789, 8.706], [6.107, 0.175, 10.756], [9.465, 2.589, 8.159], [0.504, 2.255, 7.695], [9.012, 7.163, 11.585], [2.382, 7.372, 9.32], [0.215, 10.23, 7.653], [6.241, 8.214, 11.5], [9.564, 5.928, 5.972], [3.888, 1.407, 11.034], [0.152, 10.073, 6.017], [0.229, 3.054, 11.814], [8.183, 2.087, 13.769], [8.408, 1.641, 5.722], [4.251, 2.934, 7.166], [5.741, 6.997, 7.393], [7.633, 0.149, 15.778], [5.97, 5.375, 7.314], [7.142, 5.053, 6.25], [0.522, 5.808, 10.173], [5.689, 0.572, 5.984], [8.088, 7.968, 6.848], [10.138, 7.206, 8.282], [10.476, 1.755, 10.865], [6.797, 5.983, 17.408], [5.803, 5.171, 10.201], [8.391, 1.663, 7.357], [3.92, 2.878, 10.318], [6.766, 9.087, 8.833], [2.854, 0.858, 6.03], [1.548, 0.157, 5.358], [4.211, 0.313, 5.314], [1.144, 1.067, 9.901], [0.749, 7.24, 9.474], [2.693, 3.772, 10.83], [8.474, 9.529, 10.857], [5.753, 1.545, 14.9], [4.754, 6.408, 9.926], [4.683, 4.481, 6.867], [9.673, 8.622, 11.472], [4.571, 10.429, 11.227], [3.523, 7.326, 11.919], [9.359, 2.231, 9.756], [3.076, 2.492, 6.105], [1.871, 6.406, 14.631], [5.613, 7.866, 15.18], [6.43, 4.784, 8.75], [4.747, 5.624, 13.861], [9.149, 4.119, 7.762], [8.047, 6.129, 12.303], [2.651, 0.53, 7.64], [3.974, 9.229, 10.254], [9.586, 7.378, 6.749], [9.504, 0.503, 5.324], [8.792, 3.213, 5.323], [6.974, 1.133, 5.134], [5.203, 3.77, 10.752], [6.045, 9.573, 6.478], [7.322, 1.686, 15.052], [5.433, 1.809, 7.021], [8.686, 4.574, 6.269], [10.153, 0.712, 12.054], [0.41, 10.458, 13.306], [5.376, 5.105, 17.775], [1.196, 0.878, 8.274], [1.967, 0.346, 13.336], [10.424, 8.464, 5.851], [9.88, 3.508, 18.356], [6.152, 1.311, 17.687], [3.17, 8.812, 18.216], [3.714, 0.956, 14.239], [10.056, 1.302, 22.051], [2.97, 6.721, 19.061], [5.307, 10.474, 19.875], [8.29, 8.14, 20.101], [8.239, 4.307, 17.379], [0.956, 4.669, 17.358], [10.186, 8.967, 19.718], [6.371, 1.948, 19.495], [6.556, 5.081, 23.44], [6.558, 3.846, 18.458], [4.807, 9.033, 23.804], [4.987, 4.234, 16.417], [4.807, 7.665, 22.334], [9.072, 10.493, 18.759], [3.051, 3.83, 21.854], [6.555, 6.548, 22.045], [10.059, 3.83, 21.857], [10.055, 5.079, 23.442], [3.054, 1.301, 22.049], [10.123, 1.742, 19.436], [4.803, 3.784, 23.804], [1.308, 9.029, 23.806], [2.51, 5.169, 15.557], [10.055, 6.549, 22.049], [8.262, 2.143, 20.172], [1.308, 3.783, 23.816], [1.305, 0.972, 23.866], [8.305, 0.976, 23.865], [4.72, 2.594, 20.28], [8.302, 6.227, 23.863], [6.563, 3.828, 21.857], [4.807, 0.974, 23.858], [8.857, 8.193, 16.161], [4.806, 2.415, 22.333], [6.563, 9.078, 21.851], [2.992, 3.446, 19.681], [1.305, 7.664, 22.331], [1.304, 6.226, 23.864], [8.306, 7.666, 22.332], [3.96, 8.192, 16.378], [9.054, 4.971, 12.826], [1.286, 2.533, 20.25], [0.39, 6.841, 15.152], [8.148, 5.114, 15.436], [10.056, 10.326, 23.437], [3.034, 9.933, 19.844], [1.469, 7.868, 20.131], [9.685, 5.92, 17.582], [3.057, 6.55, 22.049], [6.558, 10.33, 23.436], [10.058, 9.079, 21.85], [3.112, 1.14, 18.745], [6.337, 8.795, 19.687], [4.348, 4.984, 19.106], [1.305, 2.417, 22.34], [8.308, 2.419, 22.338], [3.055, 10.326, 23.436], [8.311, 3.784, 23.815], [3.611, 2.951, 14.126], [1.815, 5.083, 19.336], [3.054, 5.078, 23.44], [6.559, 1.3, 22.046], [10.29, 0.16, 14.837], [4.807, 6.226, 23.866], [8.309, 9.033, 23.807], [7.349, 6.973, 15.631], [3.055, 9.078, 21.849], [4.695, 7.75, 20.143], [8.062, 2.678, 16.161], [6.047, 10.442, 16.677], [1.015, 10.474, 19.939], [9.59, 10.276, 16.617], [6.274, 8.958, 17.633], [2.38, 3.234, 17.628], [2.481, 0.913, 15.805], [5.119, 7.524, 13.087], [4.519, 10.032, 12.835], [1.631, 5.772, 13.201], [4.542, 10.088, 15.88], [9.212, 3.729, 14.346], [2.144, 1.506, 17.325], [1.221, 4.728, 11.594], [4.388, 6.572, 17.432], [10.382, 8.952, 12.909], [0.211, 8.829, 17.647], [0.413, 1.189, 17.527], [1.631, 6.686, 17.419], [4.053, 4.428, 14.917], [7.266, 6.844, 13.568], [6.922, 5.56, 11.299], [10.439, 7.314, 16.774], [2.881, 7.689, 14.798]]}, "structure_after_r2SCAN": {"cell_angstrom": [10.5, 10.5, 29.0], "elements": "O Si Si Si O O O Si O O O O O O O Si O O Si Si O O Si O O Si O O Si O Si O Si O Si O O O Si O O O O O Si Si O O O Si O O O O Si O O Si O O O O O Si O Si O Si Si Si O O O O O Hf O Hf O O Hf Hf Hf Hf Hf O O O Hf O O O O Hf O Hf O O O O O O O O O O O O O Hf O Hf Hf O Hf Hf O O O O Hf Hf O O O Hf O O Hf O Hf Hf Hf O O O Hf O O O O Hf O O O Ge O Zr O O O Zr O O O Zr Ge Zr O O O O O Ge O O Ge O", "tags": "111010100110101011000100100011101000011111101111011010101000010100111010111121111111212121222221221212221222122122211111211122211122221122122121111111111111111111111111", "positions_angstrom": [[0.412, 8.447, 10.383], [6.912, 9.328, 10.418], [3.629, 7.626, 10.186], [6.634, 8.382, 7.391], [-0.154, 3.73, 15.477], [3.826, 2.789, 8.706], [6.091, 0.195, 10.721], [9.465, 2.589, 8.159], [0.504, 2.255, 7.695], [8.919, 7.086, 11.287], [2.379, 7.374, 9.168], [0.215, 10.23, 7.653], [6.212, 8.218, 11.389], [9.564, 5.928, 5.972], [3.832, 1.387, 11.029], [0.152, 10.073, 6.017], [0.068, 2.905, 11.97], [7.885, 1.978, 13.469], [8.408, 1.641, 5.722], [4.251, 2.934, 7.166], [5.741, 6.997, 7.393], [7.332, -0.044, 15.455], [5.97, 5.375, 7.314], [7.142, 5.053, 6.25], [0.563, 5.721, 10.024], [5.689, 0.572, 5.984], [8.088, 7.968, 6.848], [10.138, 7.206, 8.282], [10.414, 1.683, 10.874], [6.432, 5.812, 17.114], [5.71, 5.145, 10.161], [8.391, 1.663, 7.357], [3.785, 2.87, 10.314], [6.766, 9.087, 8.833], [2.854, 0.858, 6.03], [1.548, 0.157, 5.358], [4.211, 0.313, 5.314], [1.111, 1.049, 9.905], [0.775, 7.197, 9.417], [2.456, 3.627, 10.784], [8.47, 9.509, 10.772], [5.514, 1.403, 14.76], [4.711, 6.408, 9.862], [4.683, 4.481, 6.867], [9.623, 8.532, 11.345], [4.54, 10.41, 11.109], [3.428, 7.405, 11.779], [9.356, 2.266, 9.762], [3.076, 2.492, 6.105], [1.64, 6.374, 14.402], [5.444, 7.907, 14.947], [6.43, 4.784, 8.75], [4.728, 5.651, 13.748], [9.149, 4.119, 7.762], [8.01, 6.102, 12.137], [2.651, 0.53, 7.64], [3.973, 9.245, 10.083], [9.586, 7.378, 6.749], [9.504, 0.503, 5.324], [8.792, 3.213, 5.323], [6.974, 1.133, 5.134], [5.016, 3.82, 10.76], [6.045, 9.573, 6.478], [7.102, 1.525, 14.78], [5.433, 1.809, 7.021], [8.686, 4.574, 6.269], [10.044, 0.554, 11.95], [0.263, 10.282, 13.198], [4.996, 4.959, 17.499], [1.196, 0.878, 8.274], [1.829, 0.101, 13.159], [10.424, 8.464, 5.851], [9.45, 3.378, 18.123], [5.931, 1.139, 17.46], [2.756, 8.644, 17.929], [3.487, 0.951, 13.948], [9.618, 1.178, 21.763], [2.584, 6.587, 18.775], [4.866, 10.345, 19.618], [7.852, 8.022, 19.815], [7.833, 4.129, 17.077], [0.5, 4.516, 17.207], [9.763, 8.816, 19.432], [5.962, 1.829, 19.239], [6.118, 4.957, 23.152], [6.157, 3.7, 18.196], [4.369, 8.909, 23.516], [4.639, 4.065, 16.158], [4.369, 7.541, 22.046], [8.688, 10.339, 18.46], [2.613, 3.707, 21.566], [6.118, 6.425, 21.757], [9.621, 3.706, 21.569], [9.617, 4.956, 23.155], [2.616, 1.177, 21.761], [9.726, 1.588, 19.168], [4.365, 3.66, 23.517], [0.87, 8.906, 23.518], [2.285, 5.074, 15.182], [9.617, 6.425, 21.762], [7.854, 1.973, 19.903], [0.87, 3.659, 23.529], [0.867, 0.848, 23.578], [7.868, 0.852, 23.577], [4.282, 2.45, 19.996], [7.864, 6.104, 23.576], [6.125, 3.704, 21.569], [4.369, 0.85, 23.57], [8.533, 8.041, 15.904], [4.368, 2.291, 22.045], [6.125, 8.954, 21.563], [2.578, 3.349, 19.436], [0.867, 7.54, 22.043], [0.866, 6.102, 23.576], [7.868, 7.543, 22.044], [3.762, 8.143, 16.182], [9.065, 4.969, 12.638], [0.878, 2.392, 19.966], [0.112, 6.711, 14.873], [7.805, 4.873, 15.118], [9.618, 10.203, 23.149], [2.588, 9.79, 19.543], [1.065, 7.759, 19.846], [9.247, 5.772, 17.245], [2.619, 6.426, 21.761], [6.12, 10.206, 23.148], [9.62, 8.955, 21.562], [2.712, 0.934, 18.391], [5.897, 8.687, 19.387], [3.945, 4.85, 18.82], [0.867, 2.293, 22.052], [7.87, 2.295, 22.05], [2.617, 10.202, 23.148], [7.873, 3.66, 23.527], [3.549, 2.95, 13.688], [1.411, 4.986, 19.164], [2.617, 4.955, 23.153], [6.121, 1.177, 21.758], [10.107, 0.063, 14.682], [4.369, 6.102, 23.579], [7.871, 8.909, 23.519], [7.068, 6.79, 15.368], [2.617, 8.954, 21.561], [4.272, 7.624, 19.862], [7.867, 2.437, 15.919], [5.678, 10.408, 16.306], [0.575, 10.339, 19.678], [9.234, 10.116, 16.378], [5.76, 8.904, 17.34], [1.96, 3.144, 17.437], [2.221, 1.274, 15.428], [5.035, 7.576, 12.896], [4.448, 9.94, 12.692], [1.52, 5.918, 12.884], [4.097, 10.087, 15.617], [9.033, 3.556, 14.051], [1.765, 1.437, 17.012], [0.986, 4.645, 11.538], [4.057, 6.441, 17.164], [10.209, 8.782, 12.841], [-0.148, 8.661, 17.395], [0.058, 1.06, 17.262], [1.222, 6.475, 17.178], [3.854, 4.4, 14.598], [7.249, 6.856, 13.374], [6.834, 5.475, 11.256], [10.103, 7.152, 16.482], [2.592, 7.667, 14.689]]}, "run_times": ["melt and quench of 2 cells with the learned potential PET-MAD, 64 runs (168 atoms): 2,109 to 6,136 s each on 4 vCPUs (AMD EPYC, Intel Xeon).", "r²SCAN relaxation, 128 runs (168 atoms): 109 to 1,569 s each on 16 vCPUs (AMD EPYC, Intel Xeon).", "HSE06 single point, 4 runs (168 atoms): 424 to 1,477 s each on 16 vCPUs (AMD EPYC, Intel Xeon)."]}